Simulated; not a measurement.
{"formula": "Ba3VS5", "space_group": "Pnma", "property": "band gap", "method": {"name": "HSE06, without phonons or spin–orbit coupling", "program": "dft", "known_error": "In our tests on 44 magnetic insulators of 3d metals, HSE06 missed the measured gap, mostly an edge of absorption, by 0.7 eV on average, and was usually too wide."}, "notes": ["HSE06's band edges were sought on its k-mesh, at points where the ground state's bands lie at or near their edges, and where its own levels pointed to a narrower gap. So a place that symmetry doesn't fix is usually taken from those bands, and is only rough.", "HSE06 can open a false gap in a magnetic chalcogenide, pnictide or intermetallic compound of V, Cr, Fe, Co or Ni that is really a metal, or make a real gap far too wide: in one of our tests three times the measured one.", "Coordinates of k are in the reciprocal axes of the conventional cell.", "The remaining notes are on the crystal's structure and ground state.", "r²SCAN+rVV10 can choose the wrong magnetic order, or give one to a crystal that really has none."], "values": {"band_gap_eV": 1.93, "gap_type": "indirect, but nearly direct", "valence_top_at": "zone-boundary point k = (0, 0, 0.5)", "conduction_bottom_at": "near k = (0.28, 0, 0.25)", "least_direct_gap_eV": 1.95, "least_direct_gap_at": "zone-boundary point k = (0, 0, 0.5)", "sizes_of_the_largest_moments_within_atomic_spheres_μB": {"V": 0.87}}, "structure": {"cell": {"a": 11.946, "b": 9.568, "c": 8.63}, "sites": [["Ba", "4c", 0.0216, 0.25, 0.1078], ["Ba", "8d", 0.1817, 0.0205, 0.587], ["V", "4c", 0.4048, 0.25, 0.8088], ["S", "4c", 0.2247, 0.25, 0.8633], ["S", "4c", 0.2646, 0.25, 0.3215], ["S", "4c", 0.4929, 0.25, 0.0281], ["S", "8d", 0.0526, 0.559, 0.1841]], "relaxed_in": "r²SCAN+rVV10", "starting_structure": "a guess, made by putting other elements into another crystal's structure, and relaxing or resizing it with learned potentials"}, "ground_state": {"method": "r²SCAN+rVV10", "program": "dft", "energy_above_hull_meV_per_atom": 0, "band_gap_eV": 0.41, "magnetic_order": "antiferromagnetic"}, "notes_on_the_results": {"notes": ["At their nearest, the two edges' k-points lie 0.23 Å⁻¹ apart."]}, "run_times": {"this_property": ["HSE06 single point with band energies (36 atoms, 8 k-points, bands at 6 k-points, spin-polarised): 79 s on 32 vCPUs (AMD EPYC)."]}}